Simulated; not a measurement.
{"formula": "GdPtP", "space_group": "P-6m2", "property": "surface energy and work function", "of": {"face": "(0 0 0 1)", "termination": "half a plane of Gd, with PtP at 1.98 Å beneath it as cut"}, "method": {"name": "r²SCAN on a slab", "program": "dft", "known_error": "In our r²SCAN tests on four faces of Fe and Ni, work functions were 0.25 to 1.0 eV too low, and Fe's mean surface energy matched measurement; other magnets' are untested."}, "notes": ["The slab was started in the crystal's magnetic order, and no other was tried at the face.", "The surface stress is rough: in our test on one face of a metal, it went from 0.8 to 1.9 N/m with the mesh and the thickness.", "The moments are sizes, for each element's outermost atoms, however deep those lie. Each is within a sphere whose radius is about 0.4 of its atom's shortest bond, so a change in that bond at the face changes the value by that alone.", "The cut leaves half of one plane on each side, and a face that ends in a whole plane can have very different values.", "The cut breaks 20.4 Gd–P (3.10 Å) and 20.4 Gd–Pt (3.10 Å) bonds per nm², for the two new faces together.", "The slab is bare and stoichiometric. A learned potential (PET-OMat, with Tb for Gd) chose its cut and starting positions, from which r²SCAN relaxed it. A reconstruction may have been missed, and no other thickness was tried.", "The values leave out spin–orbit coupling.", "The remaining notes are on the crystal's structure and ground state.", "r²SCAN can choose the wrong magnetic order in a metal."], "values": {"surface_energy_J_per_m2": 1.63, "work_function_eV": 2.71, "tensile_surface_stress_averaged_over_directions_N_per_m": -0.3, "outer_atoms_move_out_from_slab_middle_A": {"Gd": -0.39}, "moment_within_spheres_of_topmost_atoms_μB": {"Gd": 7.07}, "their_moment_within_spheres_in_the_crystal_μB": {"Gd": 7.09}}, "structure": {"cell": {"a": 4.125, "c": 3.955}, "sites": [["Gd", "1a", 0, 0, 0], ["Pt", "1d", "1/3", "2/3", 0.5], ["P", "1f", "2/3", "1/3", 0.5]], "relaxed_in": "r²SCAN", "starting_structure": "a calculated one from the Materials Project", "slab": {"atoms": 24, "thickness_A": 15.8, "surface_cell": {"a": 4.12, "b": 7.14, "gamma": 90.0}}}, "ground_state": {"method": "r²SCAN", "program": "dft", "energy_above_hull_meV_per_atom": 0, "magnetic_order": "ferromagnetic"}, "run_times": {"this_property": ["The learned potential PET-OMat, first guess at the structure, which DFT may not use (3 atoms): 9 s on 4 vCPUs (AMD EPYC).", "The learned potential PET-OMat, screening and relaxations of candidate slabs, 3 runs (at most 96 atoms): from 23 s (1 face) to 2.0 min (12 faces) on 16 vCPUs, summing to 3.0 min.", "r²SCAN relaxation in a fixed cell, 4 runs (spin-polarised, cell with vacuum): from 44 s (12 atoms, 81 k-points, 6 steps) to 2.4 min (24 atoms, 54 k-points, 6 steps) on 16 vCPUs (AMD EPYC), summing to 4.7 min.", "r²SCAN single point, 5 runs (spin-polarised): from 32 s (6 atoms, 1,904 k-points) to 2.1 min (24 atoms, 112 k-points, cell with vacuum) on 16 vCPUs (AMD EPYC), summing to 5.3 min.", "r²SCAN single point, 2 runs (3 atoms, spin-polarised): 1.7 min (3,724 k-points) and 4.0 min (4,900 k-points) on 4 vCPUs (AMD EPYC).", "Together these used 3.8 vCPU-hours.", "These runs were for 4 cuts of its faces together."]}}